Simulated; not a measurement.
{"material": "amorphous Si₆₆Al₃₄ oxynitride with 40% N", "nominal_atomic_percent": {"Al": 13.47, "N": 24.16, "O": 36.24, "Si": 26.14}, "how_its_cells_were_made": "The learned potential PET-MAD-S 1.6 cooled 6 melts of about 98 atoms (starting temperature 3800 to 4100 K) at 83 to 91 K/ps, with its pressure corrected to DFT's, to 45% of their starting temperature, and then to 300 K in a few ps. VASP, in r²SCAN+rVV10 without spin, then relaxed each glass's atoms and volume at 0 K. Springs kept the hot anions from pairing. So fast a quench leaves more disorder than a real glass has, and the composition may really crystallise or unmix.", "cell": "Number 6 of 6. One cell's values scatter about the glass's.", "atoms_in_the_cell": {"Al": 13, "N": 25, "O": 36, "Si": 27}, "structure": {"method": "A learned potential's quench, last relaxed in r²SCAN+rVV10 by our DFT code.", "cubic_cell_side_angstrom": 10.526, "positions_angstrom": {"Al": [[9.67, 1.61, 4.91], [4.9, 8.36, 8.41], [2.54, 10.06, 8.07], [3.39, 7.21, 1.63], [5.11, 9.73, 6.22], [3.07, 7.21, 7.04], [3.83, 6.79, 4.17], [10.46, 8.45, 7.63], [6.92, 4.31, 1.41], [6.69, 10.05, 3.8], [8.73, 1.7, 1.96], [2.28, 4.39, 2.83], [8.61, 9.51, 9.49]], "N": [[2.65, 1.35, 7.63], [0.94, 4.88, 1.68], [7.29, 9.94, 5.52], [0.0, 0.17, 4.2], [3.65, 8.97, 7.11], [0.43, 5.18, 9.67], [1.63, 7.35, 0.56], [6.49, 1.92, 4.68], [4.38, 6.61, 8.25], [0.12, 8.19, 5.71], [2.41, 0.47, 2.72], [0.03, 5.41, 5.4], [7.84, 2.84, 0.85], [0.77, 10.23, 7.09], [7.9, 6.88, 5.96], [8.49, 1.72, 6.4], [4.79, 10.43, 4.34], [3.63, 8.25, 3.05], [7.67, 8.47, 0.19], [0.33, 2.57, 6.07], [8.13, 5.72, 9.61], [6.19, 8.24, 7.12], [5.52, 0.88, 7.03], [9.18, 4.46, 7.45], [2.88, 5.1, 9.79]], "O": [[9.54, 6.87, 1.19], [5.04, 6.47, 5.39], [5.86, 1.57, 9.95], [10.45, 1.46, 1.82], [8.69, 9.14, 7.71], [2.3, 9.6, 4.89], [0.75, 7.02, 3.25], [4.22, 3.31, 8.06], [5.65, 10.12, 1.23], [3.66, 1.09, 0.44], [5.71, 4.74, 9.96], [2.05, 3.97, 4.46], [3.95, 2.38, 5.5], [1.97, 4.33, 7.19], [4.44, 2.15, 2.85], [6.5, 3.97, 3.03], [6.44, 5.21, 7.4], [10.3, 8.91, 9.58], [7.81, 0.15, 2.32], [7.98, 4.39, 5.15], [7.44, 3.11, 8.74], [0.53, 9.51, 1.57], [3.45, 5.72, 2.76], [2.14, 9.73, 9.76], [1.71, 7.33, 8.24], [6.77, 8.55, 2.91], [4.79, 9.74, 9.39], [7.1, 6.01, 1.47], [2.41, 6.73, 5.37], [8.78, 2.5, 3.61], [2.51, 3.12, 1.56], [10.36, 2.0, 8.4], [1.83, 2.93, 9.66], [8.27, 0.65, 9.8], [4.54, 6.94, 0.38], [9.83, 6.85, 7.93]], "Si": [[1.47, 4.11, 0.24], [1.13, 4.09, 5.76], [9.6, 5.52, 8.74], [7.04, 9.32, 1.52], [9.41, 2.79, 7.3], [2.72, 3.75, 8.54], [3.24, 1.68, 1.86], [0.78, 9.71, 5.39], [1.64, 6.36, 9.56], [7.75, 8.57, 6.49], [6.22, 6.58, 6.5], [0.76, 6.87, 4.9], [8.06, 6.79, 0.48], [4.84, 1.66, 4.35], [7.41, 2.01, 9.98], [6.98, 4.69, 8.84], [0.68, 0.28, 2.6], [1.04, 9.01, 0.12], [8.91, 5.44, 6.0], [4.47, 5.85, 9.73], [0.46, 6.49, 1.72], [3.31, 9.77, 3.63], [7.39, 3.29, 4.14], [0.98, 1.41, 7.33], [4.17, 1.96, 7.09], [5.0, 0.34, 10.48], [6.98, 1.06, 6.13]]}}, "density": {"method": "The volume that VASP's r²SCAN+rVV10 gave after the learned potential's quench.", "known_error": "It was 4% from the measured density (root mean square) in 45 oxide glasses and dense films.", "g_per_cm3": 2.9}, "thermal_conductivity": {"method": "Calculated by the harmonic theory of Allen and Feldman, in r²SCAN+rVV10 without spin, by our plane-wave PAW DFT code. That relaxed the cell's atoms again at its volume, to 0.003 eV/Å, and found its force constants by perturbation theory, at 500 eV and Γ. They were interpolated to 4×4×4 wavevectors, with the long-ranged forces of the Born charges. A mode's diffusivity sums its couplings to the others by the heat flux, and we gave that sum's delta function a Gaussian's standard deviation of 1.6 meV, which is four spacings of the lower half of the modes. The modes have Bose–Einstein statistics, and the structure is frozen at every temperature. Anharmonicity, the long free paths of sound waves, any electrons' heat and a film's interfaces are left out.", "known_error": "It usually reads low, and it failed its check on films. For about 55 bulk oxide glasses at room temperature, it gave a median 0.8 of the measured value, and 0.65 to 1.1 for eight in ten. About a quarter of those were measured as diffusivities, which we multiplied by our own heat capacities. For 19 oxide and nitride films the median was 0.8 too, but that range was 0.5 to 1.6, and it predicted the changes between one laboratory's films no better than assuming none. In–Zn and In–Ga–Zn oxides read 0.45 to 0.75, and no oxide of Hf or Zr could be checked. Other temperatures are nearly unchecked, and the cold values can be much lower still, as Si₃N₄'s was at 100 K.", "at_300_k_w_per_m_k": 1.19, "along_x_y_and_z_at_300_k_w_per_m_k": [1.21, 1.17, 1.2], "by_temperature_w_per_m_k": {"100 K": 0.481, "150 K": 0.74, "200 K": 0.936, "250 K": 1.08, "300 K": 1.19, "400 K": 1.34, "500 K": 1.44, "600 K": 1.49}}, "dielectric_response": {"method": "Perturbation theory in r²SCAN+rVV10 by our DFT code, on a shifted 2×2×2 mesh, with the ions' part from the harmonic modes at Γ. One soft mode can dominate that part in a cell.", "known_error": "These weren't themselves checked against measurements. In 356 oxide cells both constants were a median 2% above those of a method in VASP, whose static constant erred by about 25% against measured oxides. That one was 1.6 to 1.8 times too high for five of nine films with much La or Zr, and only 0.4 to 0.6 of the four highest measured constants, those of Nb₂O₅, SrTa₂O₆, LaLuO₃ and a bismuth borate.", "electronic_dielectric_constant": 3.14, "static_dielectric_constant": 8.42, "mean_born_charges_e": {"Al": 2.72, "N": -2.23, "O": -1.87, "Si": 3.24}}, "run_times": ["r²SCAN+rVV10 relaxation, perturbation theory with a field and Allen–Feldman sums in our DFT code (101 atoms): 364 s on 16 vCPUs (AMD EPYC)."]}